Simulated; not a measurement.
{"formula": "BaRhSn5", "space_group": "P4/mmm", "property": "Mössbauer parameters", "of": {"nucleus": "119Sn"}, "method": {"name": "r²SCAN", "program": "dft", "known_error": "In our tests its isomer shifts missed 27 measured ones by 0.12 mm/s on average, and its splittings were typically a quarter off, and too large for tin(II)."}, "notes": ["The parameters are for atoms at rest. Velocities are for the γ ray of 23.87 keV. The splitting has the sign of eQVzz, for the excited level's tabulated quadrupole moment Q of −132 mb (Stone, IAEA, INDC(NDS)-0833, 2021). A site's number counts its element's sites in the structure's order.", "The isomer shift is against CaSnO₃ or SnO₂, from the density at the nucleus by a straight line that is fitted to the measured shifts of 27 sites. How well it ranks similar crystals hasn't been tested.", "Spin–orbit coupling is left out, which can move the gradients at and beside Sn. In our tests it moved some heavy elements' by next to nothing, and Bi's in Bi₂Se₃ by over half.", "The remaining notes are on the crystal's structure and ground state.", "r²SCAN puts grey tin, the reference for Sn, about 0.1 eV per atom too far below white tin, the metal (against the real difference in Mehl et al., arXiv:2010.07168). So a metal's formation energy can be about 0.1 eV too high for each Sn atom, as our fit to measured intermetallics also finds, with a wide scatter. That changes its energy above the hull only where elemental Sn is a competing phase."], "values": {"sites": {"Sn1": {"isomer_shift_mm_per_s": 2.79, "quadrupole_splitting_mm_per_s": -1.35, "Vzz_1e21_V_per_m2": 16.2, "asymmetry": 0, "Vzz_axis": "along c"}, "Sn2": {"isomer_shift_mm_per_s": 2.32, "quadrupole_splitting_mm_per_s": -1.49, "Vzz_1e21_V_per_m2": 17.9, "asymmetry": 0.04, "Vzz_axis": "at right angles to c"}}, "mean_isomer_shift_mm_per_s": 2.42}, "structure": {"cell": {"a": 4.795, "c": 7.98}, "sites": [["Ba", "1a", 0, 0, 0], ["Rh", "1b", 0, 0, 0.5], ["Sn", "1c", 0.5, 0.5, 0], ["Sn", "4i", 0, 0.5, 0.3142]], "relaxed_in": "r²SCAN", "starting_structure": "a calculated one from the Alexandria database"}, "ground_state": {"method": "r²SCAN", "program": "dft", "energy_above_hull_meV_per_atom": 114, "magnetic_order": "none"}, "notes_on_the_results": {"notes": ["By Löwdin's projections, Sn1's valence shell holds 1.54 s and 2.39 p electrons, of which the p orbital along the axis of Vzz holds 0.70 electrons, and the two across it 0.84 each on average; Sn2's valence shell holds 1.47 s and 2.46 p electrons, of which the p orbital along the axis of Vzz holds 0.72 electrons, and the two across it 0.87 each on average. These counts move charge from anions to cations, so they compare only between sites with like neighbours, and to about 0.03 electron. In our tests an imbalance of under 0.2 electron followed the gradient poorly. In a few test crystals an s electron was worth about +3.6 mm/s of shift, and a p electron −0.4."]}, "run_times": {"this_property": ["r²SCAN single point with electric field gradients (7 atoms, 2,016 k-points): 12 s on 16 vCPUs (AMD EPYC).", "r²SCAN single point with electric field gradients (7 atoms, 980 k-points): 14 s on 4 vCPUs (AMD EPYC).", "r²SCAN single point (7 atoms, 512 k-points): 16 s on 4 vCPUs (AMD EPYC).", "Together these used 5.2 vCPU-minutes."]}}